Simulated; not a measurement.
{"series": "Loss of NMe3 from M(CO)5(NMe3) as a neutral molecule, in the gas", "what_changes": "the central atom, M", "about": "These values are gathered from the members' own records, and the series may have further members that aren't given here. A pair of members is compared in the methods that have both. The methods disagree on it if two put it in opposite orders, each by more than any stated margin, and it's otherwise too close to tell if one is within that margin. Signs are counted likewise. A percentage is null where the mean size is within the margin. Agreement between methods doesn't show that they're right.", "quantities": [{"quantity": "the reaction's enthalpy at 298 K, in kJ/mol", "methods_and_checks": ["Single points, in Gaussian bases, on PBE0-D3(BJ) structures, with shared vibrational and spin–orbit terms. CCSD(T) is in a triple-zeta basis, with MP2's correction to quadruple zeta. A member may never have been made. The check that follows covers only the members that are marked as within it. On 25 measured binding enthalpies of neutral ligands (mostly CO on transition metals, and amines and ethers on group 13), ωB97M-V is off by a mean of 13 kJ/mol (12%), and misses the marks that were set beforehand."], "members": [{"member": "Cr(CO)5(NMe3)", "note": "It's within the check. The DFT code warned of Cr(CO)5(NMe3) in CCSD(T) (failed full ci check), so that method's value is less sure.", "ωB97M-V": 120.4, "PBE0-D3(BJ)": 123.0, "r²SCAN-D4": 129.0, "ωB97M(2)": 148.4, "CCSD(T)": 143.6}, {"member": "Mo(CO)5(NMe3)", "note": "It's within the check.", "ωB97M-V": 126.7, "PBE0-D3(BJ)": 126.3, "r²SCAN-D4": 127.5, "ωB97M(2)": 140.7, "CCSD(T)": 140.6}, {"member": "W(CO)5(NMe3)", "note": "It's within the check.", "ωB97M-V": 147.6, "PBE0-D3(BJ)": 144.9, "r²SCAN-D4": 145.5, "ωB97M(2)": 162.4, "CCSD(T)": 157.7}], "agreement": {"margin": 4.0, "all methods": {"on_each_member's_sign": {"agree": 3, "disagree": 0}, "on_each_pair's_order": {"agree": 2, "disagree": 1}}, "PBE0-D3(BJ) against ωB97M-V": {"on_each_member's_sign": {"agree": 3, "disagree": 0}, "on_each_pair's_order": {"agree": 2, "disagree": 0, "too_close_to_tell": 1}, "mean_difference": -0.167, "mean_absolute_difference_as_percent_of_the_mean_size": 1.4, "mean_absolute_difference_in_changes_between_members_as_percent_of_their_mean_size": 19.5}, "r²SCAN-D4 against ωB97M-V": {"on_each_member's_sign": {"agree": 3, "disagree": 0}, "on_each_pair's_order": {"agree": 2, "disagree": 0, "too_close_to_tell": 1}, "mean_difference": 2.43, "mean_absolute_difference_as_percent_of_the_mean_size": 2.9, "mean_absolute_difference_in_changes_between_members_as_percent_of_their_mean_size": 39.3}, "ωB97M(2) against ωB97M-V": {"on_each_member's_sign": {"agree": 3, "disagree": 0}, "on_each_pair's_order": {"agree": 2, "disagree": 1}, "mean_difference": 18.9, "mean_absolute_difference_as_percent_of_the_mean_size": 14.4, "mean_absolute_difference_in_changes_between_members_as_percent_of_their_mean_size": 51.5}, "CCSD(T) against ωB97M-V": {"on_each_member's_sign": {"agree": 3, "disagree": 0}, "on_each_pair's_order": {"agree": 2, "disagree": 0, "too_close_to_tell": 1}, "mean_difference": 15.7, "mean_absolute_difference_as_percent_of_the_mean_size": 12.0, "mean_absolute_difference_in_changes_between_members_as_percent_of_their_mean_size": 48.2}}}, {"quantity": "the length of the bond that breaks, in Å", "methods_and_checks": ["Relaxed in PBE0-D3(BJ), in the DFT code. On 33 measured gas-phase bond lengths, PBE0-D3(BJ) is off by a mean of 0.009 Å (0.5%), and passes the marks that were set beforehand."], "members": [{"member": "Cr(CO)5(NMe3)", "PBE0-D3(BJ)": 2.273}, {"member": "Mo(CO)5(NMe3)", "PBE0-D3(BJ)": 2.397}, {"member": "W(CO)5(NMe3)", "PBE0-D3(BJ)": 2.379}]}]}